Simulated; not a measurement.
{"material": "amorphous Ba₂Ga₂O₅ on 4H-SiC", "family": "amorphous insulators on GaN and silicon carbide", "design": {"channel": "4H-SiC", "host": "Ba", "guest": "Ga", "share": 0.5, "nitrogen": 0}, "what": "one periodic stack of amorphous Ba₂Ga₂O₅ and 4H-SiC(0001), with two interfaces", "formula": "Ba22Ga22C120H24O67Si120", "method": "Quenched from the melt with the learned potential PET-MAD, and partly relaxed in r²SCAN with the channel's inner planes held. The barriers use this stack's line-up, HSE06 edges for the channel, and dielectric-dependent PBE0 edges for the vibrating glass. The channel is two mirrored halves, whose backs are capped with hydrogen and face each other across a gap.", "check_against_measurements": {"summary": "Barriers for holes were compared with 18 photoemission values from three groups, mostly of simple oxides on GaN. A change of insulator within one group's values was 0.63 eV off, against 1.03 eV for predicting no change, but among the metal oxides alone it was hardly better than predicting no change. Barriers for electrons failed the same check (1.6 eV off, no better than no change), and oxynitrides, the interface's own dipole and the other properties are unchecked.", "properties": {"barrier for holes": {"bar": "missed, with an error in a change of 0.63 eV, where 0.5 was allowed and predicting no change gives 1.03", "least_change_taken_as_resolved": "0.65 eV"}}, "failed": {"barrier for electrons": "an error in a change of 1.63 eV, against a bar of 0.50 and 1.60 for predicting no change"}}, "known_limit": "Against 12 measured cases on GaN and SiC, ten of this method's conduction edges were within about 0.8 eV, as often high as low. MgO's was about 3 eV too low, and that of an oxide of Al and Ti 1.5 eV too high. So a change in the barrier for electrons between insulators was no better than predicting none.", "caveats": ["By our own rule, a cell is partly crystallised if its cations' strongest Bragg peak is over half a perfect crystal's. Glassy ones have 0.15 to 0.4 of it, and some lie between.", "The hybrid's gaps of these glasses can miss those of real films by about 2 eV either way. Silica's is 9.9 eV against a measured 8.9 (Afanas'ev and Stesmans, 2000), and MgO's barriers on GaN are 2.3 eV for holes and 0.1 for electrons, against a measured 1.2 and 2.8 (Supardan and colleagues, 2019)."], "quench_ps": 13.8, "partly_crystallised": false, "strongest_bragg_peak_of_the_cations": 0.198, "barriers_ev": {"electrons": 0.176, "holes": 1.806}, "r2scan_gap_at_one_k_point_ev": 2.008, "largest_force_left_ev_angstrom": 0.087, "structure_from_learned_potential": {"lattice_angstrom": [[9.228, 5.328, 0.0], [-9.228, 5.328, 0.0], [0.0, 0.0, 49.682]], "sites_fractional": [["Si", 0.9965, 0.499, 0.553], ["Si", 0.1664, 0.834, 0.5405], ["Si", 0.9979, 0.0032, 0.5525], ["Si", 0.1668, 0.3354, 0.5519], ["Si", 0.3354, 0.6722, 0.5511], ["Si", 0.3253, 0.1628, 0.5525], ["Si", 0.4971, 0.5029, 0.5533], ["Si", 0.6658, 0.8342, 0.551], ["Si", 0.5017, 0.0022, 0.5521], ["Si", 0.6718, 0.3388, 0.5528], ["Si", 0.8347, 0.6665, 0.5523], ["Si", 0.8317, 0.1653, 0.5518], ["C", 0.1644, 0.6646, 0.5387], ["C", 0.3356, 0.0018, 0.5384], ["C", 0.1644, 0.1685, 0.5389], ["C", 0.333, 0.5031, 0.539], ["C", 0.4998, 0.8366, 0.5384], ["C", 0.4984, 0.3337, 0.5412], ["C", 0.6662, 0.6661, 0.5397], ["C", 0.8324, 0.0002, 0.5385], ["C", 0.6663, 0.1693, 0.5394], ["C", 0.8348, 0.5016, 0.5387], ["C", 0.9997, 0.8362, 0.5384], ["C", 0.999, 0.3341, 0.5398], ["Si", 0.1659, 0.6644, 0.5], ["Si", 0.3355, 0.0019, 0.4999], ["Si", 0.1661, 0.1676, 0.5012], ["Si", 0.3339, 0.5003, 0.5011], ["Si", 0.5007, 0.8341, 0.5008], ["Si", 0.4998, 0.334, 0.502], ["Si", 0.666, 0.6658, 0.5014], ["Si", 0.8333, 0.0005, 0.501], ["Si", 0.667, 0.1672, 0.5013], ["Si", 0.833, 0.4995, 0.5011], ["Si", 0.9983, 0.8339, 0.4999], ["Si", 0.9992, 0.3329, 0.5014], ["C", 0.1667, 0.5, 0.4884], ["C", 0.3333, 0.8333, 0.4884], ["C", 0.1667, 1.0, 0.4884], ["C", 0.3333, 0.3333, 0.4884], ["C", 0.5, 0.6667, 0.4884], ["C", 0.5, 0.1667, 0.4884], ["C", 0.6667, 0.5, 0.4884], ["C", 0.8333, 0.8333, 0.4884], ["C", 0.6667, 1.0, 0.4884], ["C", 0.8333, 0.3333, 0.4884], ["C", 0.0, 0.6667, 0.4884], ["C", 0.0, 0.1667, 0.4884], ["Si", 0.1667, 0.5, 0.4502], ["Si", 0.3333, 0.8333, 0.4502], ["Si", 0.1667, 1.0, 0.4502], ["Si", 0.3333, 0.3333, 0.4502], ["Si", 0.5, 0.6667, 0.4502], ["Si", 0.5, 0.1667, 0.4502], ["Si", 0.6667, 0.5, 0.4502], ["Si", 0.8333, 0.8333, 0.4502], ["Si", 0.6667, 1.0, 0.4502], ["Si", 0.8333, 0.3333, 0.4502], ["Si", 0.0, 0.6667, 0.4502], ["Si", 0.0, 0.1667, 0.4502], ["C", 0.1667, 0.6667, 0.4375], ["C", 0.3333, 0.0, 0.4375], ["C", 0.1667, 0.1667, 0.4375], ["C", 0.3333, 0.5, 0.4375], ["C", 0.5, 0.8333, 0.4375], ["C", 0.5, 0.3333, 0.4375], ["C", 0.6667, 0.6667, 0.4375], ["C", 0.8333, 0.0, 0.4375], ["C", 0.6667, 0.1667, 0.4375], ["C", 0.8333, 0.5, 0.4375], ["C", 0.0, 0.8333, 0.4375], ["C", 0.0, 0.3333, 0.4375], ["Si", 0.1667, 0.6667, 0.3995], ["Si", 0.3333, 0.0, 0.3995], ["Si", 0.1667, 0.1667, 0.3995], ["Si", 0.3333, 0.5, 0.3995], ["Si", 0.5, 0.8333, 0.3995], ["Si", 0.5, 0.3333, 0.3995], ["Si", 0.6667, 0.6667, 0.3995], ["Si", 0.8333, 0.0, 0.3995], ["Si", 0.6667, 0.1667, 0.3995], ["Si", 0.8333, 0.5, 0.3995], ["Si", 0.0, 0.8333, 0.3995], ["Si", 0.0, 0.3333, 0.3995], ["C", 1.0, 0.5, 0.387], ["C", 0.1667, 0.8333, 0.387], ["C", 0.0, 0.0, 0.387], ["C", 0.1667, 0.3333, 0.387], ["C", 0.3333, 0.6667, 0.387], ["C", 0.3333, 0.1667, 0.387], ["C", 0.5, 0.5, 0.387], ["C", 0.6667, 0.8333, 0.387], ["C", 0.5, 1.0, 0.387], ["C", 0.6667, 0.3333, 0.387], ["C", 0.8333, 0.6667, 0.387], ["C", 0.8333, 0.1667, 0.387], ["Si", 1.0, 0.5, 0.3489], ["Si", 0.1667, 0.8333, 0.3489], ["Si", 0.0, 0.0, 0.3489], ["Si", 0.1667, 0.3333, 0.3489], ["Si", 0.3333, 0.6667, 0.3489], ["Si", 0.3333, 0.1667, 0.3489], ["Si", 0.5, 0.5, 0.3489], ["Si", 0.6667, 0.8333, 0.3489], ["Si", 0.5, 1.0, 0.3489], ["Si", 0.6667, 0.3333, 0.3489], ["Si", 0.8333, 0.6667, 0.3489], ["Si", 0.8333, 0.1667, 0.3489], ["C", 0.1667, 0.6667, 0.3362], ["C", 0.3333, 0.0, 0.3362], ["C", 0.1667, 0.1667, 0.3362], ["C", 0.3333, 0.5, 0.3362], ["C", 0.5, 0.8333, 0.3362], ["C", 0.5, 0.3333, 0.3362], ["C", 0.6667, 0.6667, 0.3362], ["C", 0.8333, 0.0, 0.3362], ["C", 0.6667, 0.1667, 0.3362], ["C", 0.8333, 0.5, 0.3362], ["C", 0.0, 0.8333, 0.3362], ["C", 0.0, 0.3333, 0.3362], ["H", 0.1667, 0.6667, 0.3146], ["H", 0.3333, 0.0, 0.3146], ["H", 0.1667, 0.1667, 0.3146], ["H", 0.3333, 0.5, 0.3146], ["H", 0.5, 0.8333, 0.3146], ["H", 0.5, 0.3333, 0.3146], ["H", 0.6667, 0.6667, 0.3146], ["H", 0.8333, 0.0, 0.3146], ["H", 0.6667, 0.1667, 0.3146], ["H", 0.8333, 0.5, 0.3146], ["H", 0.0, 0.8333, 0.3146], ["H", 0.0, 0.3333, 0.3146], ["Si", 0.9996, 0.5013, 0.0005], ["Si", 0.1695, 0.8351, 0.9983], ["Si", 0.0013, 0.0019, 0.9996], ["Si", 0.1681, 0.3354, 0.9998], ["Si", 0.332, 0.6667, 0.0103], ["Si", 0.334, 0.1689, 0.9976], ["Si", 0.5033, 0.5102, 0.9989], ["Si", 0.67, 0.8367, 0.0], ["Si", 0.4997, 0.005, 0.9973], ["Si", 0.6669, 0.3381, 0.996], ["Si", 0.8347, 0.6701, 0.0003], ["Si", 0.8334, 0.1689, 0.9993], ["C", 0.1653, 0.6682, 0.0134], ["C", 0.3343, 0.0023, 0.0116], ["C", 0.1678, 0.169, 0.0118], ["C", 0.3333, 0.4996, 0.0136], ["C", 0.5009, 0.836, 0.0119], ["C", 0.5009, 0.3385, 0.0107], ["C", 0.6688, 0.6713, 0.0131], ["C", 0.8341, 0.003, 0.0125], ["C", 0.6665, 0.1699, 0.011], ["C", 0.8331, 0.5017, 0.0119], ["C", 0.0032, 0.8358, 0.0124], ["C", 0.0009, 0.3347, 0.0127], ["Si", 0.1651, 0.6671, 0.0518], ["Si", 0.3337, 0.0014, 0.0497], ["Si", 0.1667, 0.1666, 0.0501], ["Si", 0.3333, 0.4983, 0.0518], ["Si", 0.5016, 0.8355, 0.0513], ["Si", 0.5008, 0.334, 0.0494], ["Si", 0.6675, 0.6673, 0.0507], ["Si", 0.8339, 0.0006, 0.0505], ["Si", 0.6662, 0.168, 0.0495], ["Si", 0.8322, 0.4993, 0.0501], ["Si", 0.0009, 0.8343, 0.0503], ["Si", 0.9994, 0.3327, 0.0506], ["C", 0.1667, 0.5, 0.0632], ["C", 0.3333, 0.8333, 0.0632], ["C", 0.1667, 1.0, 0.0632], ["C", 0.3333, 0.3333, 0.0632], ["C", 0.5, 0.6667, 0.0632], ["C", 0.5, 0.1667, 0.0632], ["C", 0.6667, 0.5, 0.0632], ["C", 0.8333, 0.8333, 0.0632], ["C", 0.6667, 1.0, 0.0632], ["C", 0.8333, 0.3333, 0.0632], ["C", 0.0, 0.6667, 0.0632], ["C", 0.0, 0.1667, 0.0632], ["Si", 0.1667, 0.5, 0.1014], ["Si", 0.3333, 0.8333, 0.1014], ["Si", 0.1667, 1.0, 0.1014], ["Si", 0.3333, 0.3333, 0.1014], ["Si", 0.5, 0.6667, 0.1014], ["Si", 0.5, 0.1667, 0.1014], ["Si", 0.6667, 0.5, 0.1014], ["Si", 0.8333, 0.8333, 0.1014], ["Si", 0.6667, 1.0, 0.1014], ["Si", 0.8333, 0.3333, 0.1014], ["Si", 0.0, 0.6667, 0.1014], ["Si", 0.0, 0.1667, 0.1014], ["C", 0.1667, 0.6667, 0.1141], ["C", 0.3333, 0.0, 0.1141], ["C", 0.1667, 0.1667, 0.1141], ["C", 0.3333, 0.5, 0.1141], ["C", 0.5, 0.8333, 0.1141], ["C", 0.5, 0.3333, 0.1141], ["C", 0.6667, 0.6667, 0.1141], ["C", 0.8333, 0.0, 0.1141], ["C", 0.6667, 0.1667, 0.1141], ["C", 0.8333, 0.5, 0.1141], ["C", 0.0, 0.8333, 0.1141], ["C", 0.0, 0.3333, 0.1141], ["Si", 0.1667, 0.6667, 0.152], ["Si", 0.3333, 0.0, 0.152], ["Si", 0.1667, 0.1667, 0.152], ["Si", 0.3333, 0.5, 0.152], ["Si", 0.5, 0.8333, 0.152], ["Si", 0.5, 0.3333, 0.152], ["Si", 0.6667, 0.6667, 0.152], ["Si", 0.8333, 0.0, 0.152], ["Si", 0.6667, 0.1667, 0.152], ["Si", 0.8333, 0.5, 0.152], ["Si", 0.0, 0.8333, 0.152], ["Si", 0.0, 0.3333, 0.152], ["C", 1.0, 0.5, 0.1646], ["C", 0.1667, 0.8333, 0.1646], ["C", 0.0, 0.0, 0.1646], ["C", 0.1667, 0.3333, 0.1646], ["C", 0.3333, 0.6667, 0.1646], ["C", 0.3333, 0.1667, 0.1646], ["C", 0.5, 0.5, 0.1646], ["C", 0.6667, 0.8333, 0.1646], ["C", 0.5, 1.0, 0.1646], ["C", 0.6667, 0.3333, 0.1646], ["C", 0.8333, 0.6667, 0.1646], ["C", 0.8333, 0.1667, 0.1646], ["Si", 1.0, 0.5, 0.2027], ["Si", 0.1667, 0.8333, 0.2027], ["Si", 0.0, 0.0, 0.2027], ["Si", 0.1667, 0.3333, 0.2027], ["Si", 0.3333, 0.6667, 0.2027], ["Si", 0.3333, 0.1667, 0.2027], ["Si", 0.5, 0.5, 0.2027], ["Si", 0.6667, 0.8333, 0.2027], ["Si", 0.5, 1.0, 0.2027], ["Si", 0.6667, 0.3333, 0.2027], ["Si", 0.8333, 0.6667, 0.2027], ["Si", 0.8333, 0.1667, 0.2027], ["C", 0.1667, 0.6667, 0.2154], ["C", 0.3333, 0.0, 0.2154], ["C", 0.1667, 0.1667, 0.2154], ["C", 0.3333, 0.5, 0.2154], ["C", 0.5, 0.8333, 0.2154], ["C", 0.5, 0.3333, 0.2154], ["C", 0.6667, 0.6667, 0.2154], ["C", 0.8333, 0.0, 0.2154], ["C", 0.6667, 0.1667, 0.2154], ["C", 0.8333, 0.5, 0.2154], ["C", 0.0, 0.8333, 0.2154], ["C", 0.0, 0.3333, 0.2154], ["H", 0.1667, 0.6667, 0.2369], ["H", 0.3333, 0.0, 0.2369], ["H", 0.1667, 0.1667, 0.2369], ["H", 0.3333, 0.5, 0.2369], ["H", 0.5, 0.8333, 0.2369], ["H", 0.5, 0.3333, 0.2369], ["H", 0.6667, 0.6667, 0.2369], ["H", 0.8333, 0.0, 0.2369], ["H", 0.6667, 0.1667, 0.2369], ["H", 0.8333, 0.5, 0.2369], ["H", 0.0, 0.8333, 0.2369], ["H", 0.0, 0.3333, 0.2369], ["O", 0.3258, 0.1642, 0.9652], ["O", 0.3892, 0.7662, 0.8466], ["O", 0.3019, 0.6072, 0.8992], ["Ba", 0.1034, 0.7527, 0.7345], ["Ga", 0.734, 0.5258, 0.6764], ["Ga", 0.0139, 0.7417, 0.6577], ["O", 0.2375, 0.33, 0.7225], ["O", 0.3208, 0.9675, 0.7029], ["Ba", 0.9696, 0.3866, 0.779], ["Ba", 0.101, 0.7027, 0.8406], ["Ga", 0.8525, 0.4406, 0.6106], ["O", 0.63, 0.5194, 0.7098], ["O", 0.5337, 0.2517, 0.84], ["O", 0.8546, 0.1905, 0.7454], ["O", 0.4811, 0.5084, 0.5866], ["O", 0.2429, 0.969, 0.8199], ["O", 0.1612, 0.2824, 0.8065], ["O", 0.3268, 0.6748, 0.5837], ["O", 0.4684, 0.8677, 0.7743], ["Ba", 0.5667, 0.0348, 0.734], ["Ba", 0.3945, 0.2525, 0.6949], ["O", 0.5348, 0.2617, 0.7416], ["O", 0.6915, 0.3555, 0.5856], ["Ba", 0.2948, 0.1144, 0.8608], ["Ba", 0.9641, 0.0344, 0.7409], ["Ba", 0.0035, 0.1513, 0.6224], ["O", 0.7154, 0.9644, 0.6331], ["O", 0.4929, 0.5398, 0.9675], ["O", 0.0282, 0.9022, 0.6416], ["O", 0.8485, 0.1807, 0.9661], ["O", 0.8457, 0.446, 0.8521], ["Ga", 0.3721, 0.7974, 0.8827], ["Ba", 0.4348, 0.367, 0.9319], ["Ga", 0.8258, 0.8361, 0.9513], ["Ba", 0.4815, 0.2857, 0.6172], ["O", 0.1759, 0.3444, 0.585], ["O", 0.0145, 0.7192, 0.7926], ["O", 0.4515, 0.815, 0.6665], ["Ga", 0.3609, 0.9278, 0.6703], ["Ga", 0.9954, 0.1236, 0.8178], ["Ba", 0.3668, 0.5122, 0.8353], ["Ga", 0.652, 0.9099, 0.6684], ["O", 0.6729, 0.843, 0.9669], ["O", 0.9948, 0.994, 0.5845], ["O", 0.2023, 0.7662, 0.6521], ["O", 0.8641, 0.8208, 0.9167], ["O", 0.2195, 0.5736, 0.7521], ["Ga", 0.3167, 0.5186, 0.6005], ["Ga", 0.6538, 0.4142, 0.8604], ["O", 0.4747, 0.6729, 0.7286], ["O", 0.6258, 0.3703, 0.8975], ["Ba", 0.3426, 0.2875, 0.7709], ["O", 0.8774, 0.4863, 0.7404], ["O", 0.5365, 0.8811, 0.9035], ["O", 0.0763, 0.3766, 0.861], ["O", 0.8291, 0.6787, 0.9675], ["Ga", 0.2862, 0.5202, 0.7212], ["Ga", 0.0112, 0.3429, 0.9533], ["O", 0.0106, 0.5033, 0.9678], ["Ba", 0.6644, 0.142, 0.9242], ["O", 0.7964, 0.2829, 0.6336], ["O", 0.2805, 0.5088, 0.636], ["O", 0.7118, 0.0872, 0.6841], ["Ga", 0.1092, 0.9211, 0.7926], ["Ga", 0.4134, 0.6832, 0.766], ["Ba", 0.7224, 0.8281, 0.8764], ["O", 0.1735, 0.2646, 0.899], ["O", 0.714, 0.8008, 0.6847], ["O", 0.8255, 0.1438, 0.8788], ["Ga", 0.6579, 0.9954, 0.6005], ["Ga", 0.281, 0.6387, 0.6597], ["Ga", 0.8705, 0.2897, 0.8522], ["O", 0.9911, 0.992, 0.9667], ["O", 0.8888, 0.5845, 0.6352], ["O", 0.6385, 0.5771, 0.851], ["Ba", 0.726, 0.7143, 0.6228], ["O", 0.1751, 0.3524, 0.9667], ["O", 0.8228, 0.1526, 0.5847], ["O", 0.5876, 0.4757, 0.6533], ["O", 0.3022, 0.1282, 0.5839], ["O", 0.4636, 0.5773, 0.7877], ["O", 0.8525, 0.1837, 0.821], ["O", 0.9183, 0.6607, 0.6886], ["O", 0.5038, 0.0034, 0.5853], ["Ba", 0.5156, 0.0083, 0.8174], ["O", 0.2019, 0.5542, 0.6917], ["O", 0.1715, 0.8148, 0.9663], ["O", 0.0023, 0.5057, 0.5858], ["O", 0.7791, 0.778, 0.7449], ["Ba", 0.1331, 0.8518, 0.6016], ["O", 0.6562, 0.8378, 0.5835], ["Ga", 0.6724, 0.2029, 0.6618], ["Ba", 0.8577, 0.5439, 0.9275], ["Ba", 0.9439, 0.3413, 0.7036], ["Ga", 0.6975, 0.4126, 0.7288], ["O", 0.2492, 0.8726, 0.8859], ["Ba", 0.4008, 0.7329, 0.9466], ["Ga", 0.0133, 0.1775, 0.8765], ["O", 0.8552, 0.6752, 0.584], ["O", 0.178, 0.0059, 0.7598], ["O", 0.9901, 0.3814, 0.9186], ["O", 0.6702, 0.3465, 0.9634], ["O", 0.7042, 0.3415, 0.689], ["O", 0.5007, 0.9916, 0.9651], ["Ba", 0.7521, 0.6857, 0.7923], ["Ba", 0.1636, 0.9669, 0.931], ["O", 0.9513, 0.9628, 0.797], ["Ga", 0.6556, 0.7027, 0.7171], ["Ga", 0.1461, 0.4322, 0.8966], ["O", 0.0102, 0.0498, 0.8523], ["O", 0.4754, 0.1035, 0.653]]}, "structure_after_r2scan": {"lattice_angstrom": [[9.228, 5.328, 0.0], [-9.228, 5.328, 0.0], [0.0, 0.0, 49.682]], "sites_fractional": [["Si", 0.9965, 0.4957, 0.5528], ["Si", 0.1669, 0.8319, 0.5417], ["Si", 0.9985, 0.9996, 0.5527], ["Si", 0.1667, 0.3325, 0.552], ["Si", 0.3353, 0.6688, 0.5514], ["Si", 0.3258, 0.1605, 0.5531], ["Si", 0.4979, 0.4989, 0.5533], ["Si", 0.6658, 0.8303, 0.5513], ["Si", 0.5029, 0.9995, 0.5527], ["Si", 0.6721, 0.3365, 0.5532], ["Si", 0.8347, 0.6641, 0.552], ["Si", 0.8321, 0.1622, 0.5522], ["C", 0.165, 0.6628, 0.5389], ["C", 0.3362, 0.9995, 0.5389], ["C", 0.1648, 0.1659, 0.5392], ["C", 0.3333, 0.5002, 0.5391], ["C", 0.5001, 0.8338, 0.5387], ["C", 0.4989, 0.3306, 0.5413], ["C", 0.6661, 0.6633, 0.5397], ["C", 0.8325, 0.9973, 0.5388], ["C", 0.6671, 0.1672, 0.5398], ["C", 0.8345, 0.499, 0.5387], ["C", 0.0, 0.8336, 0.5383], ["C", 0.9989, 0.331, 0.5398], ["Si", 0.1659, 0.6645, 0.5001], ["Si", 0.3353, 0.0013, 0.5002], ["Si", 0.1661, 0.1671, 0.5014], ["Si", 0.334, 0.5, 0.5013], ["Si", 0.5006, 0.8336, 0.5011], ["Si", 0.4998, 0.3333, 0.5022], ["Si", 0.6659, 0.6652, 0.5015], ["Si", 0.8335, 0.0001, 0.5012], ["Si", 0.6671, 0.1668, 0.5016], ["Si", 0.8329, 0.4989, 0.5012], ["Si", 0.9987, 0.8335, 0.5001], ["Si", 0.999, 0.3322, 0.5015], ["C", 0.1667, 0.5, 0.4884], ["C", 0.3333, 0.8333, 0.4884], ["C", 0.1667, 1.0, 0.4884], ["C", 0.3333, 0.3333, 0.4884], ["C", 0.5, 0.6667, 0.4884], ["C", 0.5, 0.1667, 0.4884], ["C", 0.6667, 0.5, 0.4884], ["C", 0.8333, 0.8333, 0.4884], ["C", 0.6667, 1.0, 0.4884], ["C", 0.8333, 0.3333, 0.4884], ["C", 0.0, 0.6667, 0.4884], ["C", 0.0, 0.1667, 0.4884], ["Si", 0.1667, 0.5, 0.4502], ["Si", 0.3333, 0.8333, 0.4502], ["Si", 0.1667, 1.0, 0.4502], ["Si", 0.3333, 0.3333, 0.4502], ["Si", 0.5, 0.6667, 0.4502], ["Si", 0.5, 0.1667, 0.4502], ["Si", 0.6667, 0.5, 0.4502], ["Si", 0.8333, 0.8333, 0.4502], ["Si", 0.6667, 1.0, 0.4502], ["Si", 0.8333, 0.3333, 0.4502], ["Si", 0.0, 0.6667, 0.4502], ["Si", 0.0, 0.1667, 0.4502], ["C", 0.1667, 0.6667, 0.4375], ["C", 0.3333, 0.0, 0.4375], ["C", 0.1667, 0.1667, 0.4375], ["C", 0.3333, 0.5, 0.4375], ["C", 0.5, 0.8333, 0.4375], ["C", 0.5, 0.3333, 0.4375], ["C", 0.6667, 0.6667, 0.4375], ["C", 0.8333, 0.0, 0.4375], ["C", 0.6667, 0.1667, 0.4375], ["C", 0.8333, 0.5, 0.4375], ["C", 0.0, 0.8333, 0.4375], ["C", 0.0, 0.3333, 0.4375], ["Si", 0.1667, 0.6667, 0.3995], ["Si", 0.3333, 0.0, 0.3995], ["Si", 0.1667, 0.1667, 0.3995], ["Si", 0.3333, 0.5, 0.3995], ["Si", 0.5, 0.8333, 0.3995], ["Si", 0.5, 0.3333, 0.3995], ["Si", 0.6667, 0.6667, 0.3995], ["Si", 0.8333, 0.0, 0.3995], ["Si", 0.6667, 0.1667, 0.3995], ["Si", 0.8333, 0.5, 0.3995], ["Si", 0.0, 0.8333, 0.3995], ["Si", 0.0, 0.3333, 0.3995], ["C", 1.0, 0.5, 0.387], ["C", 0.1667, 0.8333, 0.387], ["C", 0.0, 0.0, 0.387], ["C", 0.1667, 0.3333, 0.387], ["C", 0.3333, 0.6667, 0.387], ["C", 0.3333, 0.1667, 0.387], ["C", 0.5, 0.5, 0.387], ["C", 0.6667, 0.8333, 0.387], ["C", 0.5, 1.0, 0.387], ["C", 0.6667, 0.3333, 0.387], ["C", 0.8333, 0.6667, 0.387], ["C", 0.8333, 0.1667, 0.387], ["Si", 1.0, 0.5, 0.3489], ["Si", 0.1667, 0.8333, 0.3489], ["Si", 0.0, 0.0, 0.3489], ["Si", 0.1667, 0.3333, 0.3489], ["Si", 0.3333, 0.6667, 0.3489], ["Si", 0.3333, 0.1667, 0.3489], ["Si", 0.5, 0.5, 0.3489], ["Si", 0.6667, 0.8333, 0.3489], ["Si", 0.5, 1.0, 0.3489], ["Si", 0.6667, 0.3333, 0.3489], ["Si", 0.8333, 0.6667, 0.3489], ["Si", 0.8333, 0.1667, 0.3489], ["C", 0.1667, 0.6667, 0.3362], ["C", 0.3333, 0.0, 0.3362], ["C", 0.1667, 0.1667, 0.3362], ["C", 0.3333, 0.5, 0.3362], ["C", 0.5, 0.8333, 0.3362], ["C", 0.5, 0.3333, 0.3362], ["C", 0.6667, 0.6667, 0.3362], ["C", 0.8333, 0.0, 0.3362], ["C", 0.6667, 0.1667, 0.3362], ["C", 0.8333, 0.5, 0.3362], ["C", 0.0, 0.8333, 0.3362], ["C", 0.0, 0.3333, 0.3362], ["H", 0.1667, 0.6667, 0.3146], ["H", 0.3333, 0.0, 0.3146], ["H", 0.1667, 0.1667, 0.3146], ["H", 0.3333, 0.5, 0.3146], ["H", 0.5, 0.8333, 0.3146], ["H", 0.5, 0.3333, 0.3146], ["H", 0.6667, 0.6667, 0.3146], ["H", 0.8333, 0.0, 0.3146], ["H", 0.6667, 0.1667, 0.3146], ["H", 0.8333, 0.5, 0.3146], ["H", 0.0, 0.8333, 0.3146], ["H", 0.0, 0.3333, 0.3146], ["Si", 0.9983, 0.5003, 0.0007], ["Si", 0.1687, 0.8334, 0.999], ["Si", 0.9999, 1.0, 0.9996], ["Si", 0.167, 0.3345, 0.9999], ["Si", 0.3312, 0.6652, 0.0099], ["Si", 0.3323, 0.1663, 0.9978], ["Si", 0.5027, 0.5079, 0.9989], ["Si", 0.669, 0.8348, 0.0002], ["Si", 0.4982, 0.0025, 0.9978], ["Si", 0.6656, 0.3357, 0.9965], ["Si", 0.834, 0.6684, 0.0006], ["Si", 0.8326, 0.1672, 0.9995], ["C", 0.1647, 0.6664, 0.0137], ["C", 0.3336, 0.0012, 0.0119], ["C", 0.1666, 0.1677, 0.0117], ["C", 0.3329, 0.4987, 0.0135], ["C", 0.5002, 0.8345, 0.0122], ["C", 0.4996, 0.3363, 0.0107], ["C", 0.668, 0.6694, 0.0132], ["C", 0.8334, 0.0016, 0.0125], ["C", 0.6657, 0.1681, 0.0111], ["C", 0.832, 0.5003, 0.0121], ["C", 0.0024, 0.8346, 0.0126], ["C", 0.9999, 0.3337, 0.0128], ["Si", 0.1651, 0.6667, 0.0518], ["Si", 0.3335, 0.0012, 0.0498], ["Si", 0.1663, 0.1663, 0.05], ["Si", 0.3331, 0.4983, 0.0518], ["Si", 0.5012, 0.8348, 0.0513], ["Si", 0.5005, 0.3338, 0.0493], ["Si", 0.6673, 0.6669, 0.0507], ["Si", 0.8337, 0.0002, 0.0504], ["Si", 0.666, 0.1675, 0.0496], ["Si", 0.832, 0.4991, 0.0502], ["Si", 0.0009, 0.8342, 0.0503], ["Si", 0.9992, 0.3324, 0.0506], ["C", 0.1667, 0.5, 0.0632], ["C", 0.3333, 0.8333, 0.0632], ["C", 0.1667, 1.0, 0.0632], ["C", 0.3333, 0.3333, 0.0632], ["C", 0.5, 0.6667, 0.0632], ["C", 0.5, 0.1667, 0.0632], ["C", 0.6667, 0.5, 0.0632], ["C", 0.8333, 0.8333, 0.0632], ["C", 0.6667, 1.0, 0.0632], ["C", 0.8333, 0.3333, 0.0632], ["C", 0.0, 0.6667, 0.0632], ["C", 0.0, 0.1667, 0.0632], ["Si", 0.1667, 0.5, 0.1014], ["Si", 0.3333, 0.8333, 0.1014], ["Si", 0.1667, 1.0, 0.1014], ["Si", 0.3333, 0.3333, 0.1014], ["Si", 0.5, 0.6667, 0.1014], ["Si", 0.5, 0.1667, 0.1014], ["Si", 0.6667, 0.5, 0.1014], ["Si", 0.8333, 0.8333, 0.1014], ["Si", 0.6667, 1.0, 0.1014], ["Si", 0.8333, 0.3333, 0.1014], ["Si", 0.0, 0.6667, 0.1014], ["Si", 0.0, 0.1667, 0.1014], ["C", 0.1667, 0.6667, 0.1141], ["C", 0.3333, 0.0, 0.1141], ["C", 0.1667, 0.1667, 0.1141], ["C", 0.3333, 0.5, 0.1141], ["C", 0.5, 0.8333, 0.1141], ["C", 0.5, 0.3333, 0.1141], ["C", 0.6667, 0.6667, 0.1141], ["C", 0.8333, 0.0, 0.1141], ["C", 0.6667, 0.1667, 0.1141], ["C", 0.8333, 0.5, 0.1141], ["C", 0.0, 0.8333, 0.1141], ["C", 0.0, 0.3333, 0.1141], ["Si", 0.1667, 0.6667, 0.152], ["Si", 0.3333, 0.0, 0.152], ["Si", 0.1667, 0.1667, 0.152], ["Si", 0.3333, 0.5, 0.152], ["Si", 0.5, 0.8333, 0.152], ["Si", 0.5, 0.3333, 0.152], ["Si", 0.6667, 0.6667, 0.152], ["Si", 0.8333, 0.0, 0.152], ["Si", 0.6667, 0.1667, 0.152], ["Si", 0.8333, 0.5, 0.152], ["Si", 0.0, 0.8333, 0.152], ["Si", 0.0, 0.3333, 0.152], ["C", 1.0, 0.5, 0.1646], ["C", 0.1667, 0.8333, 0.1646], ["C", 0.0, 0.0, 0.1646], ["C", 0.1667, 0.3333, 0.1646], ["C", 0.3333, 0.6667, 0.1646], ["C", 0.3333, 0.1667, 0.1646], ["C", 0.5, 0.5, 0.1646], ["C", 0.6667, 0.8333, 0.1646], ["C", 0.5, 1.0, 0.1646], ["C", 0.6667, 0.3333, 0.1646], ["C", 0.8333, 0.6667, 0.1646], ["C", 0.8333, 0.1667, 0.1646], ["Si", 1.0, 0.5, 0.2027], ["Si", 0.1667, 0.8333, 0.2027], ["Si", 0.0, 0.0, 0.2027], ["Si", 0.1667, 0.3333, 0.2027], ["Si", 0.3333, 0.6667, 0.2027], ["Si", 0.3333, 0.1667, 0.2027], ["Si", 0.5, 0.5, 0.2027], ["Si", 0.6667, 0.8333, 0.2027], ["Si", 0.5, 1.0, 0.2027], ["Si", 0.6667, 0.3333, 0.2027], ["Si", 0.8333, 0.6667, 0.2027], ["Si", 0.8333, 0.1667, 0.2027], ["C", 0.1667, 0.6667, 0.2154], ["C", 0.3333, 0.0, 0.2154], ["C", 0.1667, 0.1667, 0.2154], ["C", 0.3333, 0.5, 0.2154], ["C", 0.5, 0.8333, 0.2154], ["C", 0.5, 0.3333, 0.2154], ["C", 0.6667, 0.6667, 0.2154], ["C", 0.8333, 0.0, 0.2154], ["C", 0.6667, 0.1667, 0.2154], ["C", 0.8333, 0.5, 0.2154], ["C", 0.0, 0.8333, 0.2154], ["C", 0.0, 0.3333, 0.2154], ["H", 0.1667, 0.6667, 0.2369], ["H", 0.3333, 0.0, 0.2369], ["H", 0.1667, 0.1667, 0.2369], ["H", 0.3333, 0.5, 0.2369], ["H", 0.5, 0.8333, 0.2369], ["H", 0.5, 0.3333, 0.2369], ["H", 0.6667, 0.6667, 0.2369], ["H", 0.8333, 0.0, 0.2369], ["H", 0.6667, 0.1667, 0.2369], ["H", 0.8333, 0.5, 0.2369], ["H", 0.0, 0.8333, 0.2369], ["H", 0.0, 0.3333, 0.2369], ["O", 0.3226, 0.1579, 0.9653], ["O", 0.3938, 0.7467, 0.8483], ["O", 0.3107, 0.5869, 0.9001], ["Ba", 0.119, 0.7368, 0.738], ["Ga", 0.7392, 0.5075, 0.6798], ["Ga", 0.0259, 0.7261, 0.6593], ["O", 0.2516, 0.3023, 0.7285], ["O", 0.3333, 0.9472, 0.7064], ["Ba", 0.9801, 0.3711, 0.7823], ["Ba", 0.0896, 0.6677, 0.8448], ["Ga", 0.8555, 0.4368, 0.6106], ["O", 0.6426, 0.5062, 0.713], ["O", 0.4937, 0.2688, 0.8351], ["O", 0.8655, 0.1789, 0.748], ["O", 0.4838, 0.5009, 0.5867], ["O", 0.2382, 0.9352, 0.825], ["O", 0.1491, 0.2558, 0.8069], ["O", 0.3262, 0.6682, 0.5841], ["O", 0.4689, 0.8431, 0.7752], ["Ba", 0.5865, 0.0162, 0.7354], ["Ba", 0.4, 0.2224, 0.6998], ["O", 0.5485, 0.2424, 0.7458], ["O", 0.6922, 0.3528, 0.5862], ["Ba", 0.2926, 0.0935, 0.864], ["Ba", 0.9881, 0.0316, 0.7468], ["Ba", 0.0091, 0.1472, 0.6216], ["O", 0.7198, 0.953, 0.6336], ["O", 0.4927, 0.5352, 0.9673], ["O", 0.0587, 0.8994, 0.6459], ["O", 0.8475, 0.1786, 0.9663], ["O", 0.8179, 0.4064, 0.8516], ["Ga", 0.3707, 0.776, 0.8841], ["Ba", 0.4205, 0.3577, 0.932], ["Ga", 0.8229, 0.8311, 0.9517], ["Ba", 0.4842, 0.2603, 0.619], ["O", 0.1753, 0.3409, 0.5852], ["O", 0.0151, 0.6881, 0.7966], ["O", 0.4668, 0.8009, 0.6707], ["Ga", 0.3695, 0.9083, 0.6731], ["Ga", 0.991, 0.0973, 0.8204], ["Ba", 0.3723, 0.4874, 0.8376], ["Ga", 0.6683, 0.9004, 0.6694], ["O", 0.6708, 0.84, 0.967], ["O", 0.9959, 0.9876, 0.5849], ["O", 0.2137, 0.7435, 0.6561], ["O", 0.8577, 0.8081, 0.9172], ["O", 0.2257, 0.5498, 0.7532], ["Ga", 0.3218, 0.5126, 0.6002], ["Ga", 0.635, 0.3958, 0.8593], ["O", 0.4857, 0.6497, 0.7312], ["O", 0.5884, 0.3266, 0.8951], ["Ba", 0.3615, 0.2589, 0.7791], ["O", 0.8862, 0.4753, 0.7442], ["O", 0.5331, 0.8707, 0.905], ["O", 0.0684, 0.3625, 0.8624], ["O", 0.8295, 0.6757, 0.9678], ["Ga", 0.3, 0.4906, 0.7239], ["Ga", 0.0083, 0.3419, 0.9537], ["O", 0.0059, 0.5009, 0.9679], ["Ba", 0.6582, 0.1307, 0.9257], ["O", 0.7973, 0.2831, 0.635], ["O", 0.303, 0.5042, 0.6362], ["O", 0.7351, 0.0803, 0.6848], ["Ga", 0.1073, 0.8896, 0.7973], ["Ga", 0.4184, 0.6587, 0.7675], ["Ba", 0.7191, 0.8212, 0.8766], ["O", 0.1683, 0.2535, 0.9012], ["O", 0.7243, 0.7853, 0.686], ["O", 0.8228, 0.1267, 0.8816], ["Ga", 0.6611, 0.9871, 0.6008], ["Ga", 0.2999, 0.6225, 0.6621], ["Ga", 0.8609, 0.2632, 0.8537], ["O", 0.9886, 0.9876, 0.9666], ["O", 0.9133, 0.5961, 0.6323], ["O", 0.6496, 0.5757, 0.8534], ["Ba", 0.7182, 0.6923, 0.6228], ["O", 0.1733, 0.3525, 0.9668], ["O", 0.8242, 0.1475, 0.5853], ["O", 0.6056, 0.4581, 0.6544], ["O", 0.3041, 0.1267, 0.5846], ["O", 0.4666, 0.5554, 0.7903], ["O", 0.8432, 0.1504, 0.8237], ["O", 0.9301, 0.6305, 0.6895], ["O", 0.5077, 0.0001, 0.586], ["Ba", 0.4991, 0.9734, 0.8172], ["O", 0.2226, 0.5161, 0.6925], ["O", 0.171, 0.8105, 0.9671], ["O", 0.0029, 0.5001, 0.5855], ["O", 0.794, 0.7736, 0.7467], ["Ba", 0.1274, 0.8369, 0.6026], ["O", 0.6571, 0.8303, 0.5839], ["Ga", 0.6829, 0.1919, 0.664], ["Ba", 0.8413, 0.5304, 0.9287], ["Ba", 0.9569, 0.336, 0.7067], ["Ga", 0.7065, 0.3953, 0.732], ["O", 0.2381, 0.8381, 0.8885], ["Ba", 0.3972, 0.7264, 0.9477], ["Ga", 0.0107, 0.1636, 0.8789], ["O", 0.8544, 0.6727, 0.5837], ["O", 0.1894, 0.9808, 0.7657], ["O", 0.9883, 0.3815, 0.9188], ["O", 0.6686, 0.3421, 0.9638], ["O", 0.709, 0.3218, 0.6929], ["O", 0.4967, 0.986, 0.9657], ["Ba", 0.7533, 0.6568, 0.793], ["Ba", 0.1597, 0.9553, 0.932], ["O", 0.9498, 0.9305, 0.8018], ["Ga", 0.6704, 0.6927, 0.719], ["Ga", 0.1437, 0.421, 0.8977], ["O", 0.0155, 0.0375, 0.8555], ["O", 0.4848, 0.0868, 0.6566]]}, "definitions": "The barrier for holes is the channel's valence edge less the insulator's, and that for electrons is the insulator's conduction edge less the channel's. By our own rule, the glass's valence edge passes over one filled level for every 20 anions, which in oxides usually puts it 0.2 to 0.7 eV under the highest, and with nitrogen can put it further. Its conduction edge passes over up to as many empty levels that are spread over fewer than ten atoms.", "run_times": ["r²SCAN and HSE06 on the channel's crystal (8 atoms): 8 s on 16 vCPUs (Intel Xeon).", "melt, quench and vibrations of the glass with PET-MAD, 6 runs (108 atoms): 1,733 to 1,853 s each on 4 vCPUs (AMD EPYC).", "r²SCAN relaxation of the glass in the DFT code, 6 runs (108 atoms): 305 to 753 s each on 16 vCPUs (AMD EPYC, Intel Xeon).", "levels of the glass in the DFT code, once with HSE06 and twice with dielectric-dependent PBE0, 6 runs (108 atoms): 420 to 962 s each on 16 vCPUs (AMD EPYC, Intel Xeon).", "melt and quench of the insulator on the channel with PET-MAD, 10 runs (279 atoms): 776 to 3,261 s each on 16 vCPUs (AMD EPYC, Intel Xeon).", "r²SCAN relaxation of the stack in the DFT code, 10 runs (375 atoms): 189 to 953 s each on 16 vCPUs (AMD EPYC, Intel Xeon)."]}